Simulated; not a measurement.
{"material": "amorphous SiO₂/largely crystalline HfO₂ with an oxide layer of 50% Ta and 50% V", "family": "dipole layers between amorphous silica and largely crystalline hafnia", "design": {"dopant": "Ta", "codopant": "V", "share": 50}, "added_cations_1e14_per_cm2": {"Ta": 3.63, "V": 3.63}, "method": "Learned potentials made this structure. NEP89 quenched the two films, and PET-MAD relaxed them, and then, with every mass set to 25 u, melted the middle of the stack at 5000 K, held it at 3200 K for 4.5 ps, cooled it to 1400 K in 9 ps and then to 100 K, and relaxed it. r²SCAN at 500 eV (PAW, Γ point, dipole correction) then relaxed it for up to 12 steps, towards 0.12 eV/Å. Atoms tagged 0 stayed where the potentials put them, and those tagged 2 moved as one body. The undoped stacks' and crystalline oxides' values were calculated beforehand in the DFT code, with the same PAW files. A threshold shift is the vacuum step of a blank, which is the same stack with a layer of HfO₂, less this stack's.", "check_against_measurements": "This method missed its check: for six elements, differences between mean shifts were 0.32 V off, where 0.25 was allowed and predicting no change gives 0.44. That supports a large change's direction, and not its size. The other quantities are unchecked. No measured shift was compared for V.", "limits": "There is no silicon channel, gate metal or fixed charge, and the layer was put at the interface by hand. The potentials have no explicit long-range electrostatics. PET-MAD's energies favour large dipoles more than r²SCAN's do, so it probably exaggerates differences between layers. The slab's free faces can set its gap. The melt's height is fixed by an assumed volume for each oxide, which the added thickness mostly repeats.", "note": "This is one small glass. Its step scatters from glass to glass by 0.6 to 1.2 V, depending on the layer, so only the mean of many is a prediction. A state's shares are as the DFT code divides it among the atoms, and another division would give other shares.", "zero_of_the_shifts": "The blank only adds HfO₂ to HfO₂, which should shift nothing, yet its vacuum step lies 0.26 ± 0.05 V from that of the stack with no layer, for an unknown cause. So the zero of these shifts is unsure by about that much, and those from the blank were mostly more negative than the measured ones.", "threshold_shift_of_all_cells_V": {"mean": -0.324, "standard_error": 0.056, "cells": 124, "mean_from_the_stack_with_no_layer": -0.07}, "r2SCAN": {"vacuum_step_hafnia_less_silica_eV": -1.766, "slab_gap_eV": 0.862, "highest_filled_state_shares": {"Si": 0.0, "O": 0.3, "Hf": 0.0, "Ta": 0.02, "V": 0.67}, "lowest_empty_state_shares": {"Si": 0.0, "O": 0.22, "Hf": 0.01, "Ta": 0.06, "V": 0.71}, "threshold_shift_V": 0.238, "largest_force_left_eV_per_angstrom": 0.079, "dopants": {"Ta": {"effective_coordination_number": 4.98, "oxygen_bond_angstrom": 1.927, "share_of_its_oxygens_on_Si": 0.1, "share_of_its_oxygens_on_Hf": 0.6}, "V": {"effective_coordination_number": 3.98, "oxygen_bond_angstrom": 1.757, "share_of_its_oxygens_on_Si": 0.14, "share_of_its_oxygens_on_Hf": 0.29}}, "Si_O_Si_bridges": 45, "oxygens_on_one_Si": 6, "O_O_bonds": 1}, "structure_from_the_learned_potentials": {"cell_angstrom": [10.5, 10.5, 30.0], "elements": "Si O O O O O O O O O Si O Si O O Si Si Si O O O O Si O O O O O Si O O Si O O O Si Si O O O O O O O O Si O Si O O Si Si Si O Si Si Si Si O O Si O O Si O O O Si O O Si O O O Hf Hf Hf O O Hf Hf O O O O Hf O O O Hf O O Hf O O O Hf O O Hf Hf Hf O Hf O O O O Hf O Hf O O O Hf Hf O O O O Hf O Hf O Hf O O O O Hf O O O O O O O Hf O O O O Hf Hf O O O O Ta O Ta O O O O O O O O Ta V O V V O O O O Ta O V O", "tags": "1011111110001011000010010010010011111100010010001011111110001100110001112112111111112222111212121212212112212222211121222121221212221121112112221111111111111111111111111111", "positions_angstrom": [[7.376, 4.093, 12.926], [1.604, 3.578, 8.676], [9.128, 1.581, 9.853], [1.204, 2.46, 10.916], [7.67, 5.524, 12.226], [8.085, 9.684, 9.848], [7.426, 0.438, 11.965], [5.25, 4.95, 10.655], [5.463, 9.858, 10.683], [5.848, 6.997, 9.039], [1.526, 3.075, 7.143], [8.261, 9.441, 5.411], [8.452, 1.404, 12.764], [1.726, 1.472, 7.077], [9.516, 7.346, 12.156], [0.341, 7.61, 13.025], [8.939, 3.014, 6.058], [4.393, 4.19, 7.085], [9.164, 0.213, 7.535], [5.529, 4.785, 6.026], [3.589, 1.208, 10.2], [5.599, 0.946, 6.24], [9.341, 0.075, 5.917], [0.784, 9.151, 12.976], [7.541, 5.536, 7.596], [2.897, 3.779, 6.479], [3.498, 3.183, 11.895], [0.413, 10.182, 5.655], [8.28, 0.438, 8.855], [1.495, 6.724, 12.301], [4.138, 5.215, 8.318], [7.196, 8.347, 6.044], [9.548, 2.945, 9.4], [7.132, 8.17, 11.746], [0.627, 10.09, 10.486], [0.734, 10.486, 12.083], [1.476, 9.082, 9.504], [6.088, 3.289, 12.341], [1.435, 9.415, 7.895], [3.192, 10.084, 6.007], [8.231, 4.339, 5.354], [9.928, 0.8, 12.624], [5.116, 2.912, 7.78], [6.744, 0.899, 8.57], [8.29, 6.694, 9.877], [7.1, 5.345, 6.036], [7.702, 2.66, 7.081], [7.386, 6.855, 8.54], [2.998, 9.161, 10.065], [7.171, 6.848, 5.356], [0.566, 3.519, 9.907], [4.624, 5.998, 9.603], [2.666, 1.908, 11.347], [8.577, 3.032, 12.631], [4.171, 10.236, 9.802], [8.135, 6.9, 11.484], [7.004, 9.648, 11.081], [1.708, 10.411, 6.639], [7.702, 8.119, 7.573], [9.097, 1.572, 5.266], [4.772, 4.166, 11.983], [4.614, 5.24, 13.2], [4.488, 10.1, 8.236], [6.295, 1.896, 7.378], [0.966, 7.564, 9.77], [2.156, 0.753, 12.381], [5.653, 8.899, 6.062], [4.717, 10.113, 6.627], [10.487, 3.394, 6.569], [0.697, 5.042, 10.482], [1.62, 6.39, 10.698], [3.215, 6.405, 10.335], [4.766, 5.964, 24.734], [1.774, 5.925, 20.762], [2.58, 0.67, 20.54], [6.204, 9.467, 23.207], [10.444, 9.34, 19.296], [9.602, 7.503, 19.333], [9.037, 5.969, 21.261], [7.75, 0.592, 20.624], [2.635, 7.865, 20.628], [3.729, 4.191, 15.419], [3.883, 2.236, 20.419], [4.253, 4.571, 19.395], [2.324, 5.966, 24.683], [0.954, 2.466, 23.202], [10.016, 9.466, 24.734], [5.09, 0.717, 22.916], [4.274, 7.398, 19.554], [5.719, 6.04, 19.037], [6.807, 7.77, 19.034], [10.338, 7.716, 22.919], [5.722, 2.674, 19.16], [5.091, 7.715, 22.92], [4.778, 1.075, 15.487], [10.34, 4.217, 22.918], [5.286, 9.282, 19.296], [2.324, 2.467, 24.675], [7.198, 10.348, 16.314], [8.87, 4.215, 24.311], [6.207, 2.466, 23.212], [8.156, 4.32, 20.714], [10.016, 5.966, 24.734], [8.065, 7.629, 20.698], [3.574, 0.07, 18.402], [5.09, 4.215, 22.92], [2.365, 0.714, 22.72], [9.815, 4.432, 19.356], [0.955, 5.967, 23.208], [2.324, 9.47, 24.68], [3.618, 4.214, 24.308], [7.575, 2.469, 24.69], [7.618, 4.212, 22.727], [2.109, 2.559, 16.914], [2.81, 3.995, 20.703], [0.575, 6.06, 18.82], [7.617, 0.722, 22.727], [3.83, 9.594, 20.745], [7.617, 7.716, 22.726], [4.765, 9.465, 24.731], [3.618, 0.714, 24.305], [6.643, 2.492, 21.038], [6.204, 5.965, 23.21], [6.474, 5.98, 21.019], [3.619, 7.714, 24.309], [7.574, 9.47, 24.68], [6.506, 9.406, 21.042], [2.368, 4.218, 22.721], [1.512, 7.987, 19.01], [8.869, 7.716, 24.31], [10.018, 2.465, 24.731], [10.338, 0.716, 22.916], [5.393, 7.102, 15.048], [9.143, 2.295, 20.469], [4.765, 2.464, 24.734], [1.323, 2.496, 21.07], [1.258, 9.472, 21.041], [3.249, 4.377, 17.367], [7.575, 5.967, 24.682], [8.835, 0.222, 18.699], [9.07, 9.502, 20.836], [2.367, 7.716, 22.725], [0.955, 9.466, 23.206], [8.87, 0.716, 24.31], [10.088, 2.367, 17.496], [5.993, 9.465, 14.253], [7.199, 2.371, 17.499], [10.17, 8.898, 17.076], [0.151, 2.653, 19.328], [6.9, 4.407, 14.5], [3.407, 1.103, 16.849], [4.421, 2.565, 17.641], [7.879, 7.76, 15.92], [0.829, 2.708, 14.579], [9.67, 0.906, 15.607], [7.545, 1.407, 14.194], [5.318, 8.809, 17.126], [6.2, 0.652, 19.23], [6.923, 4.352, 19.101], [5.23, 5.208, 15.018], [0.733, 1.753, 15.818], [0.998, 0.798, 19.19], [9.659, 7.6, 16.15], [6.308, 0.474, 14.945], [5.144, 5.449, 17.085], [1.991, 5.84, 17.455], [1.712, 3.868, 19.026], [9.878, 6.235, 17.059], [8.488, 1.158, 17.12], [10.487, 7.319, 14.596], [6.254, 8.417, 15.787], [1.957, 0.426, 15.768]]}, "structure_after_r2SCAN": {"cell_angstrom": [10.5, 10.5, 30.0], "elements": "Si O O O O O O O O O Si O Si O O Si Si Si O O O O Si O O O O O Si O O Si O O O Si Si O O O O O O O O Si O Si O O Si Si Si O Si Si Si Si O O Si O O Si O O O Si O O Si O O O Hf Hf Hf O O Hf Hf O O O O Hf O O O Hf O O Hf O O O Hf O O Hf Hf Hf O Hf O O O O Hf O Hf O O O Hf Hf O O O O Hf O Hf O Hf O O O O Hf O O O O O O O Hf O O O O Hf Hf O O O O Ta O Ta O O O O O O O O Ta V O V V O O O O Ta O V O", "tags": "1011111110001011000010010010010011111100010010001011111110001100110001112112111111112222111212121212212112212222211121222121221212221121112112221111111111111111111111111111", "positions_angstrom": [[7.613, 3.962, 12.824], [1.604, 3.578, 8.676], [9.158, 1.535, 9.869], [1.347, 2.465, 10.94], [7.914, 5.391, 12.104], [8.114, 9.678, 9.84], [7.529, 0.319, 12.044], [5.305, 4.924, 10.655], [5.535, 9.809, 10.692], [5.848, 6.997, 9.039], [1.526, 3.075, 7.143], [8.261, 9.441, 5.411], [8.636, 1.214, 12.838], [1.726, 1.472, 7.077], [9.619, 7.34, 12.182], [0.492, 7.518, 13.023], [8.939, 3.014, 6.058], [4.393, 4.19, 7.085], [9.164, 0.213, 7.535], [5.529, 4.785, 6.026], [3.696, 1.194, 10.19], [5.599, 0.946, 6.24], [9.341, 0.075, 5.917], [1.005, 9.037, 12.948], [7.541, 5.536, 7.596], [2.897, 3.779, 6.479], [3.667, 3.123, 11.947], [0.413, 10.182, 5.655], [8.28, 0.438, 8.855], [1.589, 6.605, 12.267], [4.138, 5.215, 8.318], [7.196, 8.347, 6.044], [9.612, 2.882, 9.431], [7.215, 8.07, 11.698], [0.714, 10.033, 10.472], [0.907, 10.377, 12.067], [1.547, 9.037, 9.487], [6.295, 3.221, 12.225], [1.435, 9.415, 7.895], [3.192, 10.084, 6.007], [8.231, 4.339, 5.354], [10.109, 0.656, 12.597], [5.116, 2.912, 7.78], [6.744, 0.899, 8.57], [8.359, 6.691, 9.828], [7.1, 5.345, 6.036], [7.702, 2.66, 7.081], [7.386, 6.855, 8.54], [3.068, 9.122, 10.052], [7.171, 6.848, 5.356], [0.619, 3.474, 9.943], [4.662, 5.964, 9.612], [2.802, 1.884, 11.366], [8.748, 2.83, 12.612], [4.244, 10.204, 9.818], [8.271, 6.844, 11.455], [7.077, 9.579, 11.11], [1.708, 10.411, 6.639], [7.702, 8.119, 7.573], [9.097, 1.572, 5.266], [4.954, 4.105, 12.009], [4.914, 5.131, 13.264], [4.488, 10.1, 8.236], [6.295, 1.896, 7.378], [1.037, 7.516, 9.737], [2.313, 0.67, 12.331], [5.653, 8.899, 6.062], [4.717, 10.113, 6.627], [10.487, 3.394, 6.569], [0.7, 5.012, 10.471], [1.668, 6.33, 10.667], [3.258, 6.363, 10.328], [5.62, 5.435, 24.838], [2.509, 5.394, 20.911], [3.365, 0.131, 20.628], [7.058, 8.938, 23.312], [11.153, 8.877, 19.38], [10.245, 7.068, 19.349], [9.839, 5.478, 21.273], [8.506, 0.095, 20.711], [3.355, 7.32, 20.7], [4.199, 3.938, 15.502], [4.658, 1.72, 20.591], [5.038, 4.052, 19.56], [3.178, 5.437, 24.787], [1.808, 1.937, 23.306], [10.87, 8.937, 24.838], [5.944, 0.188, 23.02], [4.988, 6.862, 19.642], [6.439, 5.521, 19.068], [7.496, 7.271, 19.112], [11.192, 7.187, 23.024], [6.442, 2.172, 19.27], [5.945, 7.186, 23.025], [5.29, 0.56, 15.628], [11.194, 3.688, 23.022], [5.995, 8.773, 19.405], [3.178, 1.937, 24.78], [7.982, 9.838, 16.448], [9.724, 3.686, 24.415], [7.061, 1.937, 23.316], [8.93, 3.823, 20.782], [10.87, 5.436, 24.838], [8.785, 7.133, 20.766], [4.214, -0.384, 18.682], [5.944, 3.686, 23.024], [3.219, 0.185, 22.824], [10.582, 3.906, 19.409], [1.809, 5.438, 23.312], [3.178, 8.941, 24.785], [4.472, 3.684, 24.412], [8.429, 1.94, 24.794], [8.472, 3.682, 22.831], [2.822, 2.05, 16.949], [3.56, 3.469, 20.787], [1.18, 5.616, 18.849], [8.471, 0.192, 22.831], [4.588, 9.031, 20.905], [8.471, 7.187, 22.83], [5.619, 8.936, 24.836], [4.472, 0.185, 24.41], [7.425, 1.988, 21.145], [7.058, 5.436, 23.314], [7.28, 5.479, 21.123], [4.473, 7.185, 24.413], [8.428, 8.94, 24.785], [7.302, 8.878, 21.16], [3.222, 3.688, 22.826], [2.186, 7.488, 19.117], [9.723, 7.186, 24.414], [10.872, 1.935, 24.835], [11.192, 0.186, 23.02], [5.842, 6.833, 15.313], [9.916, 1.813, 20.62], [5.619, 1.934, 24.838], [2.09, 1.953, 21.199], [2.029, 8.958, 21.156], [3.956, 3.858, 17.446], [8.429, 5.438, 24.787], [9.554, -0.209, 18.846], [9.837, 9.004, 20.943], [3.221, 7.186, 22.83], [1.809, 8.937, 23.31], [9.724, 0.186, 24.414], [10.843, 1.834, 17.607], [6.59, 9.015, 14.289], [7.9, 1.871, 17.616], [10.753, 8.552, 17.18], [0.908, 2.113, 19.429], [7.287, 4.264, 14.412], [4.022, 0.547, 17.035], [5.082, 2.034, 17.809], [8.466, 7.296, 16.119], [1.616, 2.128, 14.624], [10.307, 0.544, 15.641], [8.049, 1.047, 14.361], [5.856, 8.582, 17.305], [6.914, 0.14, 19.38], [7.668, 3.855, 19.198], [5.661, 5.039, 15.046], [1.416, 1.242, 15.901], [1.729, 0.276, 19.298], [10.187, 7.252, 16.253], [6.854, -0.018, 15.144], [5.814, 4.934, 17.198], [2.71, 5.319, 17.68], [2.502, 3.221, 19.126], [10.622, 5.847, 17.076], [9.18, 0.657, 17.207], [10.81, 7.158, 14.594], [6.873, 8.239, 15.952], [2.552, -0.165, 16.024]]}, "run_times": ["melt and quench of 2 cells with the learned potential PET-MAD, 64 runs (172 atoms): 1,992 to 7,139 s each on 4 vCPUs (AMD EPYC, Intel Xeon).", "r²SCAN relaxation, 128 runs (172 atoms): 123 to 1,000 s each on 16 vCPUs (AMD EPYC, Intel Xeon).", "HSE06 single point, 4 runs (172 atoms): 624 to 1,039 s each on 16 vCPUs (AMD EPYC, Intel Xeon)."]}